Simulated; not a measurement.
{"formula": "HfRhIrIn", "space_group": "F-43m", "property": "optical response and colour of a metal", "method": {"name": "r²SCAN", "program": "dft", "known_error": "In our tests on 21 metals, its reflectance near 633 nm missed the measured one by 4 percentage points in the median, but by 19 to 28 in copper, TiN and AuAl₂, and in an earlier test by 38 in VN."}, "notes": ["The spectrum is that of independent particles, without local fields or spin–orbit coupling. The free electrons' damping isn't calculated, but taken as 0.1 eV. The transitions between bands are smeared by 0.1 eV, and their lifetimes, which would smooth peaks and dips, are left out.", "A reflectance is a flat surface's at normal incidence, and the colour is that of its mirror reflection in daylight. They and ε are means over polarisations. The film is free-standing and has that mean ε, and the sunlight is AM1.5G. The sphere is far smaller than the wavelength, and a value for a range is a mean over photon energy. The dip is the lowest clear local minimum from 390 to 750 nm, and its place is only rough.", "These are the figures of the magnetic order that is given, and can change much with that order. The plasma energy and colour can be far off if the moments are false.", "The lowest plasmon is taken as the first energy at which ε₁ rises through zero with an ε₂ under 2, or under 5 if that zero is sharp. The strongest peak of energy loss can lie far higher. Over 8 eV ε₁ often grazes zero, so the plasmon can be many eV wide, and another zero could have counted. Its energy hasn't been tested against measurement."], "caution": "The crystal's structure or ground state is in some doubt; see the notes after the results.", "values": {"unscreened_plasma_energy_of_free_electrons_eV": 4.49, "lowest_plasmon_eV": 14.27, "interband_onset_eV": null, "reflectance_percent": {"450 nm": 40, "550 nm": 40, "633 nm": 50, "650 nm": 50}, "permittivity_at_633_nm": {"ε1": 2.5, "ε2": 18}, "dip_in_reflectance": {"wavelength_nm": 480, "reflectance_percent": 37}, "interband_ε2": {"0.5 eV": 42, "0.75 eV": 23, "1 eV": 21, "1.25 eV": 13, "1.5 eV": 15, "2 eV": 17, "3 eV": 17, "5 eV": 16}, "colour_CIELAB": {"L*": 71, "a*": 9, "b*": 2, "C*": 9}, "sunlight_absorbed_by_an_opaque_piece_percent": 50, "daylight_through_a_10_nm_film_percent": 34, "absorption_of_a_small_sphere_in_water_um2_per_um3": {"400 to 700 nm": 12, "700 to 1350 nm": 6.9}, "mean_interband_ε2_from_800_to_2500_nm": 22}, "structure": {"cell": {"a": 6.46}, "sites": [["Hf", "4a", 0, 0, 0], ["Rh", "4c", 0.25, 0.25, 0.25], ["Ir", "4d", 0.75, 0.75, 0.75], ["In", "4b", 0.5, 0.5, 0.5]], "relaxed_in": "r²SCAN", "starting_structure": "a calculated one from the Alexandria database"}, "ground_state": {"method": "r²SCAN", "program": "dft", "energy_above_hull_meV_per_atom": 38, "magnetic_order": "ferromagnetic", "kind_of_order_is_decided_in_this_method": false}, "notes_on_the_results": {"notes": ["The mean ε₁ first rises through zero at 1.27 eV, but with an ε₂ of 13 that is too damped to count as a plasmon. The lowest zero that is sharp, or has little loss, is the plasmon at 14.27 eV.", "Up to 8 eV, the mean ε₂ of the transitions between bands has local peaks of 19 at 1.8 eV, 16 at 3.0 eV and 17 at 4.9 eV. It is already over 1 at 0.3 eV, the lowest energy that is looked at, so no onset is given. A clear window, in which it stays under 1 just above the plasmon, is looked for only where the plasmon lies under 5 eV.", "Between 0.5 and 5 eV, a small sphere of it in water absorbs with its most prominent peak at 2.21 eV, where its cross-section for each volume is 16 μm² per μm³ and ε is 2.8 + 12i. By 5 eV that cross-section has risen further, to 32. The sphere's plasmon needs ε₁ near −3.5 and a small ε₂.", "The remaining notes are on the crystal's structure and ground state.", "The crystal lies 38 meV per atom above another structure of this formula, one from OQMD in space group I-4m2.", "The magnetic order is undecided, since the lowest states are too close to rank with confidence. DFT often gives a metal weak moments that the real one lacks, so this one's may not be real."]}, "run_times": {"this_property": ["r²SCAN single point with independent-particle optics (4 atoms, 15×15×15 k-mesh, 74 bands, k·p interpolation between the k-points, spin-polarised): 2.9 min on 4 vCPUs (Intel Xeon)."]}}